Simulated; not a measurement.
{"formula": "MgZrPtZn", "space_group": "F-43m", "property": "plasma frequency and Fermi velocity", "method": {"name": "r²SCAN", "program": "The DFT code and BoltzTraP2 26.3.1", "known_error": "In our tests on 28 metals, its plasma frequencies missed the measured ones by 13% in the median and were mostly too high, most of all in the magnets Fe and FeSn, at 1.7 and 2.6 times the measured."}, "notes": ["BoltzTraP2 interpolated the bands from 104 irreducible k-points. The sums over the Fermi surface are at 300 K, without spin–orbit coupling. The plasma frequency is Drude's, unscreened. All electrons are taken to have one mean free path λ, which isn't calculated. Correlations that make electrons heavier are left out."], "structure": {"cell": {"a": 6.502}, "sites": [["Mg", "4a", 0, 0, 0], ["Zr", "4b", 0.5, 0.5, 0.5], ["Pt", "4c", 0.25, 0.25, 0.25], ["Zn", "4d", 0.75, 0.75, 0.75]], "relaxed_in": "r²SCAN", "starting_structure": "a calculated one from the Open Quantum Materials Database"}, "values": {"plasma_frequency_eV": 3.18, "rms_fermi_velocity_1e5_m_per_s": 3.58, "resistivity_times_mean_free_path_1e-16_ohm_m2": 20.7}, "ground_state": {"method": "r²SCAN", "program": "dft", "energy_above_hull_meV_per_atom": 7, "magnetic_order": "none"}, "notes_on_the_results": {"notes": ["On their own k-mesh, these sums have 0.52 states per eV and atom at the Fermi level."]}, "run_times": {"this_property": ["r²SCAN single point with band energies, 3 runs (4 atoms, 9×9×9 k-mesh): from 7 s (bands at 45 k-points) to 13 s (bands at 320 k-points) on 4 vCPUs (AMD EPYC), summing to 28 s.", "BoltzTraP2, band interpolation and Boltzmann transport, 2 runs (4 atoms, 3 bands): 5 s (45 irreducible k-points) and 7 s (104 irreducible k-points) on 4 vCPUs (Intel Xeon).", "Together these used 2.7 vCPU-minutes."]}}